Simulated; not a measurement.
{"subject": "Diffusion of one Nb adatom at a close-packed step of Nb(110)", "series": ["Adatoms at a close-packed step of Nb(110), in which the adatom changes", "Nb adatoms at a close-packed step of metals' bcc (110) faces, in which the substrate's metal changes", "Metals' own adatoms at a close-packed step of metals' bcc (110) faces, in which the metal changes"], "substrate": "The cell has Nb₈₀ and one adatom, in 11.33 × 12.24 Å at 90°, and is 25.0 Å high. It was cut from the bcc crystal (a = 3.271 Å in PBEsol), with close-packed rows along x, and its lowest 40 atoms are held. The slab is the vicinal (5 4 1) face, whose straight steps have no kinks and lie only four or five rows apart. The clean slab was relaxed in each semilocal method, also from one random shake, which found nothing lower by over 0.02 eV. No other reconstruction was tried, whatever the real face does.", "method": {"PBEsol": "Plane-wave PAW in the DFT code, with a cutoff of 420 eV (the middle of a smooth one), 3 × 3 k-points centred on Γ, Gaussian smearing of 0.15 eV extrapolated to zero, and a dipole correction. Sites and saddles were run without spin, unless a test of each found a lower magnetic state. Each site and saddle is converged to 0.03 eV/Å on DFT's own forces, and each saddle's DFT curvature along its path is negative or nearly zero, unless a doubt says otherwise. Forces had an SCF tolerance of 1e-6 eV an atom, which is looser than the default. Each energy had the default, and the program's search for lower electronic states. In a magnetic slab that search keeps the order of the slab's moments.", "r²SCAN+rVV10": "Converged in the same way at its own lattice constant (+0.7%), with a cutoff of 450 eV. Its points began at PBEsol's, and it had no search of its own for other sites or paths.", "RPBE": "Converged in the same way at its own lattice constant (+1.8%), with a cutoff of 420 eV. Its points began at PBEsol's, and it had no search of its own for other sites or paths.", "search": "The learned potential PET-MAD-S v1.6.0 and then PET-OMAD-S v1.0.0, corrected to this case's 39 PBEsol points, proposed the structures. From 26 unlike places it found 4 sites and traced 3 paths between sites, and 2 exchanges with one surface atom, of which DFT followed the lowest if it came within about 0.6 eV of the hops. Every energy here is DFT's, but which sites a saddle joins, and the stability of each point in other directions, rest on that corrected potential.", "left_out": "The energies have no zero-point or thermal part, and no spin–orbit coupling. The cell is neutral, and the surface has no defects but those named."}, "known_errors": ["Against 5 measured barriers along steps, r²SCAN+rVV10's median error is 35% (0.27 eV), and against 10 measured Ehrlich–Schwoebel barriers it is 0.15 eV (120% of their mean size), with 0.68 eV the worst. PBEsol's are 39% and 136%, and RPBE's 30% and 98%. Always guessing the median measured value would err by 18% and 0.05 eV (44%), so both miss our marks. It was noticed afterwards that one measured descent probably counts from a trap at the step's brink. Counted so, r²SCAN+rVV10's median error falls to 0.10 eV (85%), which still misses. Real steps have kinks, at which descent can be easier. On flat faces, mostly of metals, r²SCAN+rVV10's barriers have a median error of 26% against 87 measurements, which misses our mark of 20%.", "Against 26 measured adsorption energies of metal atoms, nearly all on metals, r²SCAN+rVV10's median error is 26% (0.53 eV; always guessing the measured median gives 15%), and it binds too strongly in 21. That misses our mark of 10%.", "A harder search from other starts, begun on another potential, was made for 7 random cases of this sort (1 slower one had not ended, and may do worse). It changed none of 27 barriers by over 0.03 eV, and 1 more had a value in only one of the searches. Rearranged structures are only met by chance, and it met one over 0.1 eV below the usual search's lowest in none of those cases.", "In 4 random cases at steps, one more layer with a finer k-mesh and more vacuum changed barriers by a mean of 0.02 eV (4% of their mean size) and at most 0.05 eV, and adsorption energies by a mean of 0.01 eV (1% or less of their mean size) and at most 0.01 eV. It changed one case's Ehrlich–Schwoebel barriers by more, from +0.09 to -0.06 eV by a hop, and from -0.07 to -0.16 by exchange. Wider terraces weren't tried. "], "meanings": "An adsorption energy is from the clean slab and the free atom, and is negative where the atom binds. The terrace's hop runs along the step, between the first and second rows behind the edge's own. A barrier for descending counts from the lowest site at the brink, or from the terrace's if the brink has none. An Ehrlich–Schwoebel barrier is the descent's saddle less that of the terrace's hop. In an exchange the adatom takes the place of an atom of the edge, and pushes it out to the step's foot. Exchange on the terrace and along the foot isn't covered, though on some (100) faces it is the terrace's easier move.", "doubts": ["Some of these results are doubtful; see the notes after them."], "energies_eV": {"barrier for hopping on the terrace": {"PBEsol": 0.252, "r²SCAN+rVV10": 0.242, "RPBE": 0.241}, "barrier for hopping along the step's foot": {"PBEsol": 0.373, "r²SCAN+rVV10": 0.353, "RPBE": 0.357}, "barrier for descending by a hop": {"PBEsol": 1.596, "r²SCAN+rVV10": 1.581, "RPBE": 1.518}, "barrier for descending by exchange": {"PBEsol": 0.266, "r²SCAN+rVV10": 0.25, "RPBE": 0.302}, "adsorption energy at the step's foot": {"PBEsol": -7.257, "r²SCAN+rVV10": -6.352, "RPBE": -6.012}}, "agreement_between_methods": ["The barrier for hopping along the step's foot spans 0.020 eV among these 3 methods, or 6% of their mean size.", "The adsorption energy at the step's foot spans 1.245 eV among these 3 methods, or 19% of their mean size.", "Of descent by a hop and descent by exchange, descent by exchange is lower in PBEsol, r²SCAN+rVV10 and RPBE.", "They agree on the sign of each energy that more than one of them gives."], "rates_per_second": {"about": "At 25, 100, 250 and 400 °C, for crossing one copy of that saddle from the site that its barrier counts from, by transition-state theory with no tunnelling or recrossing. Every method takes PBEsol's prefactors, which treat the adatom alone, on a held slab, as a quantum harmonic oscillator. The prefactors haven't been checked against measurements, and an error of 0.1 eV in a barrier changes a rate 49-fold at 25 °C and 5.6-fold at 400 °C.", "hopping on the terrace": {"prefactor": "1.5e12, 1.5e12, 1.5e12, 1.5e12 (from vibrations of 1.6, 2.4 and 5.8 THz at the site, and 2.7 and 5.8 THz across the saddle)", "PBEsol": "8.1e7, 5.8e8, 5.5e9, 1.9e10", "r²SCAN+rVV10": "1.2e8, 7.9e8, 6.8e9, 2.3e10", "RPBE": "1.2e8, 8.1e8, 7.0e9, 2.3e10", "fastest_over_slowest": "1.5, 1.4, 1.3, 1.2"}, "hopping along the step's foot": {"prefactor": "2.1e12, 2.1e12, 2.1e12, 2.1e12 (from vibrations of 2.2, 2.9 and 5.5 THz at the site, and 3.1 and 5.4 THz across the saddle)", "PBEsol": "1.1e6, 2.0e7, 5.5e8, 3.4e9", "r²SCAN+rVV10": "2.3e6, 3.7e7, 8.5e8, 4.9e9", "RPBE": "2.0e6, 3.2e7, 7.8e8, 4.5e9", "fastest_over_slowest": "2.2, 1.9, 1.6, 1.4"}, "descending by a hop": {"prefactor": "2.6e12, 2.6e12, 2.6e12, 2.6e12 (from vibrations of 2.0, 3.1 and 6.0 THz at the site, and 2.7 and 5.5 THz across the saddle)", "PBEsol": "2.7e-15, 7.2e-10, 1.1e-3, 2.9e0", "r²SCAN+rVV10": "4.9e-15, 1.1e-9, 1.5e-3, 3.8e0", "RPBE": "5.7e-14, 8.2e-9, 6.1e-3, 1.1e1", "fastest_over_slowest": "21, 11, 5.6, 3.8"}, "descending by exchange": {"prefactor": "1.5e12, 1.5e12, 1.5e12, 1.5e12 (assumed to be that for hopping on the terrace, so these rates may be tenfold off or more)", "PBEsol": "4.7e7, 3.7e8, 4.0e9, 1.5e10", "r²SCAN+rVV10": "8.7e7, 6.2e8, 5.7e9, 2.0e10", "RPBE": "1.2e7, 1.2e8, 1.8e9, 8.0e9", "fastest_over_slowest": "7.6, 5, 3.2, 2.5"}}, "sites_and_saddles_in_PBEsol": {"terrace site": {"nearest_neighbours_A": "1 Nb at 2.45, 1 Nb at 2.52, 1 Nb at 2.78", "distance_beyond_the_edge's_row_A": -4.02, "height_over_the_edge's_row_A": 1.86, "most_displaced_atom_of_the_slab": "Nb, by 0.21 Å", "adatom's_Bader_charge_e": -0.07, "adatom's_Hirshfeld_moment_muB": 0.0, "change_in_the_work_function_eV": -0.28, "atoms_around_the_adatom_A": "Nb 0.00 0.00 0.00; Nb 1.08 0.82 -2.04; Nb -0.83 -1.83 -1.52; Nb -1.83 0.87 -1.91; Nb 2.01 -1.82 -1.42; Nb 0.10 -0.92 -3.97; Nb 0.11 3.44 -2.32"}, "saddle on the terrace": {"energy_over_the_terrace_site_eV": 0.252, "nearest_neighbours_A": "1 Nb at 2.40, 1 Nb at 2.47", "distance_beyond_the_edge's_row_A": -3.87, "height_over_the_edge's_row_A": 1.93, "most_displaced_atom_of_the_slab": "Nb, by 0.28 Å", "adatom's_Bader_charge_e": -0.03, "adatom's_Hirshfeld_moment_muB": 0.0, "change_in_the_work_function_eV": -0.28, "adatom's_rough_share_of_the_motion_along_the_path": 0.92, "atoms_around_the_adatom_A": "Nb 0.00 0.00 0.00; Nb -0.29 1.02 -2.15; Nb 0.69 -1.75 -1.60; Nb -2.12 -1.59 -1.52; Nb 2.50 0.89 -1.94; Nb -3.12 0.97 -2.02; Nb 3.52 -1.68 -1.53"}, "site at the brink": {"energy_over_the_terrace_site_eV": -0.246, "nearest_neighbours_A": "1 Nb at 2.34, 1 Nb at 2.54", "distance_beyond_the_edge's_row_A": -1.09, "height_over_the_edge's_row_A": 1.77, "most_displaced_atom_of_the_slab": "Nb, by 0.22 Å", "adatom's_Bader_charge_e": -0.08, "adatom's_Hirshfeld_moment_muB": 0.0, "change_in_the_work_function_eV": -0.23, "atoms_around_the_adatom_A": "Nb 0.00 0.00 0.00; Nb -0.78 -1.61 -1.51; Nb 1.07 1.10 -2.02; Nb -1.81 1.13 -1.90; Nb 2.06 -1.48 -1.45; Nb 0.14 -0.69 -3.93"}, "saddle of the descent by a hop": {"energy_over_the_terrace_site_eV": 1.351, "nearest_neighbours_A": "1 Nb at 2.33, 1 Nb at 2.34", "distance_beyond_the_edge's_row_A": 0.68, "height_over_the_edge's_row_A": 1.56, "most_displaced_atom_of_the_slab": "Nb, by 0.21 Å", "adatom's_Bader_charge_e": 0.07, "adatom's_Hirshfeld_moment_muB": 0.0, "change_in_the_work_function_eV": -0.22, "adatom's_rough_share_of_the_motion_along_the_path": 0.9, "atoms_around_the_adatom_A": "Nb 0.00 0.00 0.00; Nb -1.48 0.38 -1.76; Nb 1.54 0.44 -1.70; Nb 0.50 2.92 -1.98; Nb 0.51 -1.57 -3.33; Nb -0.39 1.13 -4.01"}, "saddle of the descent by exchange": {"energy_over_the_terrace_site_eV": 0.021, "nearest_neighbours_A": "1 Nb at 2.36, 1 Nb at 2.61, 1 Nb at 2.66, 1 Nb at 2.72", "distance_beyond_the_edge's_row_A": -0.85, "height_over_the_edge's_row_A": 1.19, "most_displaced_atom_of_the_slab": "Nb, by 1.05 Å, with its neighbours 1 Nb at 2.36, 1 Nb at 2.48 Å", "adatom's_Bader_charge_e": -0.16, "adatom's_Hirshfeld_moment_muB": 0.0, "change_in_the_work_function_eV": -0.16, "adatom's_rough_share_of_the_motion_along_the_path": 0.38, "atoms_around_the_adatom_A": "Nb 0.00 0.00 0.00; Nb -0.54 -2.10 -0.92; Nb 1.45 1.64 -1.41; Nb -1.53 1.62 -1.46; Nb 2.31 -1.08 -0.94; Nb 0.38 -0.35 -3.14; Nb -3.42 -1.01 -1.00; Nb -2.44 -0.32 -3.30"}, "site at the step's foot": {"nearest_neighbours_A": "1 Nb at 2.52, 2 Nb at 2.68, 1 Nb at 2.87", "distance_beyond_the_edge's_row_A": 2.57, "height_over_the_edge's_row_A": -0.16, "most_displaced_atom_of_the_slab": "Nb, by 0.14 Å", "adatom's_Bader_charge_e": -0.12, "adatom's_Hirshfeld_moment_muB": 0.0, "change_in_the_work_function_eV": -0.04, "atoms_around_the_adatom_A": "Nb 0.00 0.00 0.00; Nb 1.02 0.70 -2.20; Nb -0.84 2.53 -0.27; Nb -0.82 -1.96 -1.64; Nb -1.89 0.67 -2.05; Nb 1.94 2.48 -0.33; Nb 2.03 -1.95 -1.60"}, "saddle along the step's foot": {"energy_over_the_terrace_site_eV": -0.994, "nearest_neighbours_A": "1 Nb at 2.44, 1 Nb at 2.63, 1 Nb at 2.67", "distance_beyond_the_edge's_row_A": 2.57, "height_over_the_edge's_row_A": -0.16, "most_displaced_atom_of_the_slab": "Nb, by 0.24 Å", "adatom's_Bader_charge_e": -0.09, "adatom's_Hirshfeld_moment_muB": 0.0, "change_in_the_work_function_eV": -0.03, "adatom's_rough_share_of_the_motion_along_the_path": 0.91, "atoms_around_the_adatom_A": "Nb 0.00 0.00 0.00; Nb -0.40 0.72 -2.29; Nb 0.53 2.56 -0.25; Nb 0.65 -2.01 -1.63; Nb 2.41 0.65 -1.99; Nb -2.16 -1.96 -1.58; Nb -2.22 2.52 -0.31; Nb -3.22 0.65 -2.06"}}, "clean_surface": {"work_function_eV": {"PBEsol": 4.31, "r²SCAN+rVV10": 4.35, "RPBE": 4.05}, "largest_Hirshfeld_moment_of_an_atom_muB": {"PBEsol": 0.0, "r²SCAN+rVV10": 0.54, "RPBE": 0.13}}, "free_atom": {"moment_muB": {"PBEsol": 5.0, "r²SCAN+rVV10": 5.0, "RPBE": 5.0}, "has_fractional_occupations_in": ["PBEsol"]}, "notes_on_the_results": {"doubts": ["For the saddle of the descent by a hop, the program warned in r²SCAN+rVV10 that it couldn't confirm the electronic state as the lowest.", "The clean slab is magnetic in r²SCAN+rVV10 (up to 0.54 μB on an atom) and RPBE (up to 0.13 μB on an atom), but not in PBEsol. That magnetism may be an error of the functional, which its values then carry."]}, "run_times": ["r²SCAN+rVV10 relaxation of a bulk metal in the DFT code (1 atoms): 10 s on 8 vCPUs (AMD EPYC).", "r²SCAN+rVV10 relaxation of a clean slab (80 atoms): 3,319 s on 16 vCPUs (AMD EPYC).", "PBEsol relaxation of a bulk metal in the DFT code (1 atoms): 8 s on 8 vCPUs (AMD EPYC).", "PBEsol relaxation of a clean slab, 2 runs (80 atoms): 284 to 636 s each on 16 vCPUs (AMD EPYC).", "search for sites and paths on the learned potential PET-MAD-S v1.6.0 (81 atoms): 326 s on 8 vCPUs (Intel Xeon).", "PBEsol single points that steer the search in the DFT code, 8 runs (81 atoms): 105 to 964 s each on 16 vCPUs (AMD EPYC, AMD EPYC 9755, Intel Xeon, Intel Xeon 6975P-C).", "search for sites and paths on the learned potential PET-OMAD-S v1.0.0, corrected to the DFT points so far, 3 runs (81 atoms): 152 to 316 s each on 8 vCPUs (AMD EPYC, Intel Xeon).", "PBEsol points that settle a minimum, and its search for lower states, in the DFT code, 3 runs (81 atoms): 662 to 1,629 s each on 16 vCPUs (AMD EPYC, Intel Xeon).", "PBEsol points that settle a saddle, and its search for lower states, in the DFT code, 4 runs (81 atoms): 600 to 1,550 s each on 16 vCPUs (AMD EPYC, Intel Xeon).", "PBEsol single point of a clean slab, with the search for lower states, in the DFT code (80 atoms): 527 s on 16 vCPUs (AMD EPYC).", "PBEsol states of a free atom in the DFT code (1 atoms): 28 s on 8 vCPUs (AMD EPYC).", "PBEsol single points for the adatom's vibrations in the DFT code, 6 runs (81 atoms): 242 to 456 s each on 16 vCPUs (AMD EPYC, Intel Xeon).", "r²SCAN+rVV10 single point of a clean slab, with the search for lower states, in the DFT code (80 atoms): 2,177 s on 16 vCPUs (AMD EPYC).", "r²SCAN+rVV10 states of a free atom in the DFT code (1 atoms): 89 s on 8 vCPUs (AMD EPYC).", "r²SCAN+rVV10 points that settle a minimum, and its search for lower states, in the DFT code, 3 runs (81 atoms): 2,526 to 2,593 s each on 16 vCPUs (AMD EPYC).", "r²SCAN+rVV10 points that settle a saddle, and its search for lower states, in the DFT code, 4 runs (81 atoms): 2,185 to 4,957 s each on 16 vCPUs (AMD EPYC, Intel Xeon).", "RPBE relaxation of a bulk metal in the DFT code (1 atoms): 8 s on 8 vCPUs (AMD EPYC).", "RPBE relaxation of a clean slab, 2 runs (80 atoms): 337 to 969 s each on 16 vCPUs (AMD EPYC).", "RPBE single point of a clean slab, with the search for lower states, in the DFT code (80 atoms): 1,396 s on 16 vCPUs (AMD EPYC).", "RPBE states of a free atom in the DFT code (1 atoms): 17 s on 8 vCPUs (AMD EPYC).", "RPBE points that settle a minimum, and its search for lower states, in the DFT code, 3 runs (81 atoms): 1,761 to 5,351 s each on 16 vCPUs (Intel Xeon).", "RPBE points that settle a saddle, and its search for lower states, in the DFT code, 4 runs (81 atoms): 1,289 to 3,610 s each on 16 vCPUs (Intel Xeon)."]}